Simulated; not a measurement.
{"formula": "C6H24Ba2N2NiO24", "space_group": "P-1", "property": "magnetic ground state among collinear orders", "method": {"name": "r²SCAN+U+rVV10 (U = 2.4 eV on Ni)", "program": "dft", "known_error": "On oxides and halides with a U in our tests, it told rightly whether a magnet has a net moment or is an antiferromagnet in 158 of 184, missed measured ordered moments by 0.3 μB on average, and gave an order to 10 of 11 that really have none. Its competing phases and elements may have used any of our builds. Put on one zero, their energies agreed within 0.13 meV per atom in nine of ten, but about one magnetic run in fifty ended in another state."}, "notes": ["The moments are spins alone, and a site's is that within a sphere whose radius is about 0.4 of its atom's shortest bond.", "In our tests on oxides of divalent Mn or Ni, the gap in r²SCAN with a U was mostly too narrow, by up to 1.8 eV."], "caution": "Some of these results are doubtful; see the notes after them.", "values": {"magnetic_order": "ferromagnetic", "kind_of_order_is_decided_in_this_method": false, "net_moment_μB_per_formula_unit": 2.0, "magnetisation_T": 0.042, "site_moments_μB": {"Ni": 1.72}, "list_of_orders": [{"order": "spins opposed in all of the Ni–Ni pairs at 7.05 Å, none at 9.10 Å and all at 9.74 Å", "energy_meV_per_magnetic_atom": -0.1}, {"order": "spins opposed in all of the Ni–Ni pairs at 7.05 Å, all at 9.10 Å and all at 9.74 Å", "energy_meV_per_magnetic_atom": -0.1}, {"order": "spins opposed in all of the Ni–Ni pairs at 7.05 Å, all at 9.10 Å and none at 9.74 Å", "energy_meV_per_magnetic_atom": -0.1}, {"order": "spins opposed in all of the Ni–Ni pairs at 7.05 Å, none at 9.10 Å and none at 9.74 Å", "energy_meV_per_magnetic_atom": -0.1}, {"order": "parallel spins", "energy_meV_per_magnetic_atom": 0}]}, "structure": {"cell": {"a": 7.049, "b": 9.104, "c": 9.738, "alpha": 111.32, "beta": 103.71, "gamma": 96.35}, "sites": [["Ba", "2i", 0.2818, 0.1768, 0.525], ["Ni", "1a", 0, 0, 0], ["C", "2i", 0.299, 0.9072, 0.2013], ["C", "2i", 0.3153, 0.8242, 0.9201], ["C", "2i", 0.3151, 0.7792, 0.0547], ["O", "2i", 0.0643, 0.5537, 0.1637], ["O", "2i", 0.0909, 0.4321, 0.6653], ["O", "2i", 0.1111, 0.2642, 0.7762], ["O", "2i", 0.1424, 0.9138, 0.5934], ["O", "2i", 0.1734, 0.2229, 0.0475], ["O", "2i", 0.1784, 0.376, 0.3671], ["O", "2i", 0.1854, 0.0052, 0.1943], ["O", "2i", 0.1897, 0.9006, 0.8797], ["O", "2i", 0.3882, 0.6984, 0.5439], ["O", "2i", 0.3957, 0.9089, 0.3276], ["O", "2i", 0.44, 0.7769, 0.8484], ["O", "2i", 0.484, 0.5465, 0.2291], ["N", "2i", 0.0439, 0.382, 0.7602], ["H", "2i", 0.0632, 0.4267, 0.3599], ["H", "2i", 0.1419, 0.2485, 0.956], ["H", "2i", 0.1628, 0.923, 0.6998], ["H", "2i", 0.1787, 0.3279, 0.26], ["H", "2i", 0.2166, 0.831, 0.553], ["H", "2i", 0.1819, 0.6821, 0.0148], ["H", "2i", 0.3139, 0.2113, 0.0671], ["H", "2i", 0.3396, 0.5271, 0.2038], ["H", "2i", 0.3337, 0.5823, 0.4852], ["H", "2i", 0.4059, 0.721, 0.6534], ["H", "2i", 0.4438, 0.7282, 0.0834], ["H", "2i", 0.4818, 0.5587, 0.8001]], "relaxed_in": "r²SCAN+U+rVV10 (U = 2.4 eV on Ni)", "starting_structure": "a measured one from the Crystallography Open Database"}, "ground_state": {"method": "r²SCAN+U+rVV10", "program": "dft", "energy_above_hull_meV_per_atom": 180}, "notes_on_the_results": {"notes": ["By their coarse meshes of k-points, the list's energies can be several meV off.", "Its volume ends 6% smaller than in the measured structure from which it began. The calculation leaves out thermal and zero-point expansion.", "The magnetic order is undecided, since the lowest states are too close to rank with confidence. One of them has opposed spins and no net moment, and the values are for another. The spins lie 7.0 Å or more apart and hardly couple, so they would be paramagnetic at all but the lowest temperatures.", "No state is clearly lower than this one, of those found from nine collinear starts. The list's distances and energies, per Ni, are from rougher runs with fewer k-points, on the structure relaxed from parallel spins. With the full k-points, and relaxed only where that promised a gain, the best other state lies 0.1 meV per Ni lower. That is so slight that parallel spins are shown by convention. The list leaves out further states, from 0.0 up."]}}